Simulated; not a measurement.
{"formula": "RuPd8", "space_group": "I4/mmm", "property": "relaxed structure and formation energy", "method": {"name": "r²SCAN", "program": "dft", "known_error": "On alloys and other crystals with few anions or none in our tests, it missed measured formation enthalpies by 0.05 eV per atom and volumes by 1.5% on average. Its competing phases and elements may have used any of our builds. Put on one zero, their energies agreed within 0.13 meV per atom in nine of ten, but about one magnetic run in fifty ended in another state."}, "notes": ["A learned potential took the relaxation's first steps, and DFT finished it. No distortion of lower symmetry was looked for, except any that an order of spins or orbitals brings, so the crystal may be unstable against one.", "The hull is built from a list of measured and predicted phases of these elements, in the same method. Most of those were relaxed by a learned potential and then loosely by DFT, which in a few left the potential's cell as it was.", "In our tests the cohesive energies of 22 transition metals missed by 0.4 eV per atom on average, and a compound carries its elements' errors in proportion.", "The states at the Fermi level are averaged over about 0.1 eV.", "A label such as Pd1 counts that element's sites, in the structure's order.", "The formation energy is relative to hcp Ru and fcc Pd (ferromagnetic in r²SCAN, unlike the real metal; the moments lower that metal by about 10 meV per Pd atom).", "Our list of phases has no other structure of this formula, so none was compared.", "The calculation leaves out spin–orbit coupling, which is strong on Ru, and can change or remove the moments, and with them the order and any gap.", "r²SCAN can give a metal moments that are too large, or that the real one lacks, and can choose the wrong order."], "structure": {"cell": {"a": 8.308, "c": 3.902}, "sites": [["Ru", "2a", 0, 0, 0], ["Pd", "8h", 0.3357, 0.3357, 0], ["Pd", "8i", 0.3314, 0, 0]], "relaxed_in": "r²SCAN", "before_relaxation": {"source": "a guess, made by putting other elements into a structure that a learned potential had relaxed, and scaling its cell", "space_group": "I4/mmm", "cell": {"a": 8.392, "c": 3.922}, "sites": [["Ru", "2a", 0, 0, 0], ["Pd", "8h", 0.3364, 0.3364, 0], ["Pd", "8i", 0.3301, 0, 0]]}}, "values": {"formation_energy_eV_per_atom": 0.036, "energy_above_hull_meV_per_atom": 36, "cohesive_energy_eV_per_atom": 4.31, "band_gap_eV": 0.0, "states_at_fermi_level_per_eV_per_atom": 0.93, "unenhanced_sommerfeld_coefficient_mJ_per_K2_per_mol_of_atoms": 2.19, "density_g_per_cm3": 11.74, "volume_Å3_per_atom": 14.96, "magnetic_order": "ferromagnetic", "kind_of_order_is_decided_in_this_method": true, "net_moment_μB_per_formula_unit": 5.58, "dimensions_of_bonding": 3, "is_polar": false, "nearest_neighbours_Å": {"Pd–Pd": 2.73, "Ru–Pd": 2.74}, "neighbours": {"Ru": "12 Pd (8 at 2.74 and 4 at 2.75 Å) [cuboctahedron]", "Pd1": "10 Pd at 2.73 to 2.80 Å and 2 Ru at 2.74 Å [cuboctahedron]", "Pd2": "1 Ru at 2.75 Å and 11 Pd at 2.76 to 2.80 Å [cuboctahedron]"}, "shortest_distances_of_other_pairs_Å": {"Ru–Ru": 3.9}, "lowest_mixture_of_other_formulas": [{"formula": "Pd", "share_of_atoms": 0.889}, {"formula": "Ru", "share_of_atoms": 0.111}], "energy_above_that_mixture_meV_per_atom": 36}, "run_times": {"relaxation_and_ground_state": ["The learned potential PET-MAD, first guess at the structure, which DFT may not use (9 atoms): 12 s on 4 vCPUs (Intel Xeon).", "r²SCAN single point, 6 runs (9 atoms): from 7 s (81 k-points, spin-polarised) to 22 s (648 k-points, spin-polarised) on 4 vCPUs (AMD EPYC), summing to 76 s.", "r²SCAN single point, 5 runs (spin-polarised): from 10 s (18 atoms, 160 k-points, light settings) to 33 s (36 atoms, 80 k-points, light settings) on 16 vCPUs (AMD EPYC), summing to 1.7 min.", "r²SCAN relaxation, 2 runs (spin-polarised): 13 s (9 atoms, 320 k-points, 5 steps) and 19 s (18 atoms, 180 k-points, 4 steps) on 16 vCPUs (AMD EPYC).", "r²SCAN single point with band energies (9 atoms, 648 k-points, bands at 159 k-points, spin-polarised): 19 s on 16 vCPUs (AMD EPYC).", "Together these used 47 vCPU-minutes."]}}